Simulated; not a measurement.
{"formula": "TiO2", "space_group": "Pnma", "property": "band gap under pressure", "method": {"name": "r²SCAN, from cells of slightly less and more volume with the shape and atoms relaxed, at 0 K", "program": "dft", "known_error": "In our tests of r²SCAN on nine mostly stiff crystals without moments, the gap's dE/d ln V was on average 1.0 eV from the measured one and its dE/dP 7 meV per GPa, though a soft crystal's error per GPa can be many times that."}, "notes": ["The remaining notes are on the crystal's structure and ground state.", "A crystal with this formula and space group has been made, but this one began from another, predicted structure, and needn't have the same arrangement of atoms.", "In a wide-gap oxide of Ti, V, Nb, Ta, Mo or W, the gap in r²SCAN is typically 0 to 15% below the measured edge of absorption, by our tests."], "caution": "Some of these results are doubtful; see the notes after them.", "structure": {"cell": {"a": 5.843, "b": 3.721, "c": 9.038}, "sites": [["Ti", "4c", -0.0081, 0.25, 0.1356], ["O", "4c", 0.2224, 0.25, 0.2753], ["O", "4c", 0.4646, 0.25, 0.5831]], "relaxed_in": "r²SCAN", "starting_structure": "a calculated one from the Materials Project"}, "values": {"gap_slope_with_pressure_meV_per_GPa": null, "gap_slope_with_log_volume_eV": null, "least_direct_gap_slope_with_log_volume_eV": null, "hydrostatic_bulk_modulus_GPa": null}, "ground_state": {"method": "r²SCAN", "program": "dft", "energy_above_hull_meV_per_atom": 67, "band_gap_eV": 3.56, "magnetic_order": "none"}, "notes_on_the_results": {"notes": ["Under pressure the structure rearranges, with atoms moving by up to 0.22 Å, so the numbers that follow may be far off, and don't count as results. With 2% less and more volume (steps of 0.02 in ln V), and the shape and atoms relaxed, the pressure changes by +0.17 and −0.56 GPa, which is a bulk modulus of 18.4 GPa. Each 1% of volume changes a by 0.87%, b by 0.30% and c by −0.18%. The r²SCAN gap changes by +15 meV when squeezed and by −104 meV when stretched. Those make no single slope. The squeezed side alone gives a dE/d ln V of −0.74 eV and the stretched side −5.21, and neither counts as a result. The least direct gap changes by −37 meV when squeezed and by −49 meV when stretched. Those make no single slope. The squeezed side alone gives a dE/d ln V of 1.85 eV and the stretched side −2.47, and neither counts as a result.", "The remaining notes are on the crystal's structure and ground state.", "The crystal lies 67 meV per atom above another structure of this formula, a measured one (COD 7206075) in space group I4_1/amd."]}, "run_times": {"this_property": ["r²SCAN relaxation in a fixed cell, 8 runs (12 atoms, 210 k-points): from 8 s (1 step) to 17 s (6 steps) on 16 vCPUs (AMD EPYC), summing to 1.9 min.", "r²SCAN single point with band energies, 3 runs (12 atoms, 48 k-points): from 10 s to 12 s (both of those: bands at 60 k-points) on 4 vCPUs (AMD EPYC), summing to 32 s.", "Together these used 33 vCPU-minutes."]}}